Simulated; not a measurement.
{"formula": "Sc2TaN3", "space_group": "Pnma", "property": "optical response and colour of a metal", "method": {"name": "r²SCAN", "program": "dft", "known_error": "In our tests on 21 metals, its reflectance near 633 nm missed the measured one by 4 percentage points in the median, but by 19 to 28 in copper, TiN and AuAl₂, and in an earlier test by 38 in VN."}, "notes": ["The spectrum is that of independent particles, without local fields or spin–orbit coupling. The free electrons' damping isn't calculated, but taken as 0.1 eV. The transitions between bands are smeared by 0.1 eV, and their lifetimes, which would smooth peaks and dips, are left out.", "A reflectance is a flat surface's at normal incidence, and the colour is that of its mirror reflection in daylight. They and ε are means over polarisations. The film is free-standing and has that mean ε, and the sunlight is AM1.5G. The sphere is far smaller than the wavelength, and a value for a range is a mean over photon energy. The dip is the lowest clear local minimum from 390 to 750 nm, and its place is only rough.", "The lowest plasmon is taken as the first energy at which ε₁ rises through zero with an ε₂ under 2, or under 5 if that zero is sharp. The strongest peak of energy loss can lie far higher."], "values": {"unscreened_plasma_energy_of_free_electrons_eV": 5.88, "least_unscreened_plasma_energy_over_polarisations_eV": 4.54, "polarisation_of_plasmon_and_onset": "along b", "lowest_plasmon_eV": 2.58, "interband_onset_eV": null, "width_of_clear_window_above_plasmon_eV": 0.25, "reflectance_percent": {"450 nm": 15, "550 nm": 76, "633 nm": 84, "650 nm": 85}, "permittivity_at_633_nm": {"ε1": -8.6, "ε2": 2.7}, "dip_in_reflectance": {"wavelength_nm": 430, "reflectance_percent": 8}, "interband_ε2": {"0.5 eV": 34, "0.75 eV": 33, "1 eV": 23, "1.25 eV": 9.7, "1.5 eV": 5.1, "2 eV": 2.1, "3 eV": 1.5, "5 eV": 6.9}, "plasmonic_quality_−ε1/ε2_at_633_nm": 3.2, "colour_CIELAB": {"L*": 89, "a*": -9, "b*": 59, "C*": 60}, "sunlight_absorbed_by_an_opaque_piece_percent": 27, "daylight_through_a_10_nm_film_percent": 76, "width_of_hyperbolic_range_eV": 0.0, "absorption_of_a_small_sphere_in_water_um2_per_um3": {"400 to 700 nm": 48, "700 to 1350 nm": 2.7}, "mean_interband_ε2_from_800_to_2500_nm": 20}, "structure": {"cell": {"a": 6.268, "b": 4.432, "c": 9.415}, "sites": [["Sc", "4c", 0.1226, 0.25, 0.2473], ["Sc", "4c", 0.1259, 0.25, 0.917], ["Ta", "4c", 0.1257, 0.25, 0.5874], ["N", "4c", 0.3673, 0.25, 0.4199], ["N", "4c", 0.3748, 0.25, 0.75], ["N", "4c", 0.3789, 0.25, 0.0822]], "relaxed_in": "r²SCAN", "starting_structure": "a calculated one from the Alexandria database"}, "ground_state": {"method": "r²SCAN", "program": "dft", "energy_above_hull_meV_per_atom": 85, "magnetic_order": "none"}, "notes_on_the_results": {"notes": ["The free electrons' plasma energy is 5.88 eV (6.1 along a, 6.8 along b and 4.5 along c). The plasmon is given for light polarised along b, where the crystal conducts best. With the transitions between bands, the lowest plasmon lies at 2.58 eV, where that polarisation's ε₁ rises through zero and ε₂, with the free electrons' part, is 0.90. By axis, the lowest plasmons are: 2.75 eV along a, 2.58 eV along b and 2.80 eV (a zero at 0.68 eV is too damped) along c.", "For light polarised along b, the ε₂ of the transitions between bands is already over 1 at 0.3 eV, the lowest energy that is looked at, so no onset is given. But it falls under 1 higher up. Counting only energies below 5 eV, it stays there longest from 1.71 eV, and that stretch ends at 2.83 eV. It stays under 1 from the plasmon up to 2.83 eV, which is a clear window of 0.25 eV.", "At 633 nm, depending on the polarisation, it reflects 83% along a, 89% along b and 81% along c, a contrast of 7 points by the unrounded values.", "Between 0.5 and 5 eV, a small sphere of it in water absorbs with its most prominent peak at 2.24 eV, where its cross-section for each volume is 125 μm² per μm³ and ε is −3.3 + 1.0i for the polarisation that absorbs most. The sphere's plasmon needs ε₁ near −3.5 and a small ε₂.", "From 2.59 eV to 2.79 eV, ε₁ is negative for one polarisation and positive for another, and that is the widest of several such stretches. But to count as hyperbolic it has to be larger in size than ε₂ in both, and no such range is 0.05 eV wide. Within that stretch it comes nearest at 2.66 eV, where ε is −0.74 + 1.1i along a, 0.70 + 0.90i along b and −1.2 + 1.6i along c."]}, "run_times": {"this_property": ["r²SCAN single point with independent-particle optics (24 atoms, 240 k-points, 146 empty bands): 75 min on 16 vCPUs (AMD EPYC)."]}}